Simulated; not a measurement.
{"formula": "Y4Si2C", "space_group": "C2/m", "property": "magnetic ground state among collinear orders", "method": {"name": "r²SCAN", "program": "dft", "known_error": "On metals with no moment on V to Ni or in an f shell in our tests, it told rightly whether a magnet has a net moment or is an antiferromagnet in 4 of 7, gave moments to 7 of 18 that have no magnetic order, and made weak magnets' moments several times too large. Its competing phases and elements may have used any of our builds. Put on one zero, their energies agreed within 0.13 meV per atom in nine of ten, but about one magnetic run in fifty ended in another state."}, "notes": ["The moments are spins alone, and a site's is that within a sphere whose radius is about 0.4 of its atom's shortest bond.", "A label such as Y1 counts that element's sites, in the structure's order.", "The polarisation is averaged over about 0.1 eV.", "r²SCAN can give a metal moments that are too large, or that the real one lacks, and can choose the wrong order."], "caution": "Some of these results are doubtful; see the notes after them.", "structure": {"cell": {"a": 11.693, "b": 3.914, "c": 8.228, "beta": 125.36}, "sites": [["Y", "4i", 0.0835, 0, 0.3513], ["Y", "4i", 0.3385, 0, 0.9234], ["Si", "4i", 0.3849, 0, 0.3463], ["C", "2a", 0, 0, 0]], "relaxed_in": "r²SCAN", "starting_structure": "a calculated one from the Alexandria database"}, "values": {"magnetic_order": "ferromagnetic", "kind_of_order_is_decided_in_this_method": false, "net_moment_μB_per_formula_unit": 2.08, "magnetisation_T": 0.16, "site_moments_μB": {"Y1": 0.14, "Y2": 0.13, "C": -0.03}, "spin_polarisation_at_fermi_level_percent": 52, "list_of_orders": [{"order": "parallel spins", "energy_meV_per_magnetic_atom": 0}, {"order": "no moments", "energy_meV_per_magnetic_atom": 47}]}, "ground_state": {"method": "r²SCAN", "program": "dft", "energy_above_hull_meV_per_atom": 71}, "notes_on_the_results": {"notes": ["A rougher run with slight opposed spins ended close enough in energy to parallel spins that those may not be the lowest, so the kind of order isn't decided.", "By their coarse meshes of k-points, the list's energies can be several meV off.", "This is the lowest state found from seven collinear starts. The list's distances and energies, per Y, are from rougher runs with fewer k-points, on the structure relaxed from parallel spins. With the two compared states relaxed and with the full k-points, the best other state lies 39 meV per Y higher. Most of the moment lies outside the spheres of the atoms that count as magnetic, so these energies aren't couplings between those atoms' spins. One rougher run, whose opposed spins are slight within the atomic spheres, ended 6.8 meV per Y above parallel spins, and isn't counted among the other states. So parallel spins may lead by less or not at all."]}}